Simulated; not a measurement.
{"formula": "Hf2Pd2AlSb", "space_group": "I-42d", "property": "point defect", "of": {"defect": "Sb vacancy"}, "method": {"name": "HSE06 supercell at one k-point, with the atoms held where r²SCAN left them after a search in PBEsol, and corrected for its size", "program": "VASP 6.6.1, with our DFT code for the band gap and the permittivities, our DFT code for the step to the valence-band top, and pydefect 0.10.1 for the correction", "known_error": "This sort of defect wasn't checked systematically, but donors' levels deeper than 0.1 eV were 0.3 eV from measured ones on average, and anion vacancies' 0.5 eV. Any check of this hybrid's levels against measurement, here or in the notes, used r²SCAN's step from the supercell's highest filled level to the valence-band top. None was repeated with the hybrid's own step, which is used here. That step is calculated in our DFT code, and is taken to be the same in VASP."}, "notes": ["Charges from +3 to −3 were calculated, in a supercell of 60 atoms whose images lie 11.7 Å apart. There, at one mean-value k-point, away from Γ, VASP relaxed 17 defect structures with PBEsol, and then, with r²SCAN, the best at each charge that the defect held. A relaxation stops, often at its first step in the second functional, once it is predicted to gain under 4 meV more in the first or 8 meV in the second, and that gain is counted. One that runs out of steps may have up to 50 meV left. The size correction (after Kumagai and Oba) uses a static permittivity of 22 to 23 by axis.", "This method has missed carriers that trap themselves on low-spin Co in its oxides, so it may miss one on Pd here, and a level near a band edge may in truth be deeper.", "The remaining notes are on the crystal's structure and ground state.", "In an intermetallic compound, boride, carbide or silicide of a transition metal, the gap in r²SCAN can be too wide as well as too narrow."], "caution": "Some of these results are doubtful; see the notes after them.", "values": {"host_band_gap_eV": 0.69, "stable_charges": [1, 0], "transition_levels": [{"charges": "+1/0", "above_valence_band_eV": null, "below_conduction_band_eV": null}]}, "structure": {"cell": {"a": 6.245, "c": 12.492}, "sites": [["Hf", "8c", 0, 0, 0.2449], ["Pd", "8d", 0.2425, 0.25, 0.125], ["Al", "4a", 0, 0, 0], ["Sb", "4b", 0, 0, 0.5]], "relaxed_in": "r²SCAN", "starting_structure": "a calculated one from the Open Quantum Materials Database"}, "ground_state": {"method": "r²SCAN", "program": "our DFT code", "energy_above_hull_meV_per_atom": 0, "magnetic_order": "none"}, "notes_on_the_results": {"notes": ["VASP then ran HSE06 on four of the defect's structures and on the perfect cell, with the atoms held. Those are the states that were stable in r²SCAN or might become so, and the hybrid hasn't tested any other charge. The valence-band top is the perfect cell's highest level, moved by HSE06's own step from its k-point to the true top, and the gap of 0.7 eV is HSE06's by our DFT code. These values leave out spin–orbit coupling, which narrows the ground state's gap by 0.02 eV. The step from the perfect cell's highest filled level to the valence-band top is 0.21 eV, by two HSE06 runs in our DFT code on r²SCAN's structures: the perfect supercell at its one k-point, and the crystal's own cell on a k-mesh. Having only one k-point shifts that level, usually downwards through the exact exchange, and counting the step from it cancels that error.", "A carrier that is widely spread in r²SCAN isn't shown to be localised in the hybrid. In so small a cell its exchange with itself and the size correction then make its level too deep, so that isn't settled.", "As the Fermi level rises through the gap, the defect's charge goes from +1 to 0. (+1/0) isn't settled, and came out 0.47 eV above the valence-band top and 0.22 eV below the conduction-band bottom. No negative state was found to be stable in the gap (though the crossing (0/−2) lies only 0.08 eV inside the conduction band).", "Counting from the valence-band top, the study from r²SCAN's energies, in the same gap, has (+1/0) at 0.42 eV.", "At a charge of +1, its 4 nearest Pd (at first 2.73 Å away) move about 0.05 Å inwards, and its 6 nearest Hf (at first 3.12 to 3.19 Å away) move by under 0.05 Å on average. At a charge of 0, with one unpaired electron and 63% of the atoms' spin on six Hf, its 4 nearest Pd (at first 2.73 Å away) move by under 0.05 Å on average, and its 6 nearest Hf (at first 3.12 to 3.19 Å away) move by under 0.05 Å on average."]}, "run_times": {"this_property": ["Our DFT code, r²SCAN single point (12 atoms, 36 k-points): 18 s on 4 vCPUs (Intel Xeon).", "Our DFT code, HSE06 single point with band energies (12 atoms, 75 k-points, bands at 5 k-points): 4.8 min on 16 vCPUs (Intel Xeon).", "Our DFT code, r²SCAN single point with band energies (12 atoms, 75 k-points, bands at 4 k-points): 27 s on 4 vCPUs (Intel Xeon).", "Our DFT code, r²SCAN DFPT Γ-point phonons, permittivity and Born charges with their ground state (12 atoms, 147 k-points, further k-points of its own for the field's response): 4.9 min on 16 vCPUs (Intel Xeon).", "pydefect, finite-size charge corrections, 24 runs: 2 to 3 s each on 4 vCPUs, summing to 51 s.", "Our DFT code, HSE06 single point of the perfect supercell for the step to the valence-band top (60 atoms, 1 k-point): 23 s on 16 vCPUs (Intel Xeon).", "Our DFT code, HSE06 single point with band edges for the step to the valence-band top (12 atoms, 100 k-points): 33 s on 16 vCPUs (Intel Xeon).", "Its runs, timed or not, include those on the perfect crystal, and the semilocal search for the defect's structures."]}}